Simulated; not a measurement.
{"formula": "La5IrAg2", "space_group": "Pbam", "property": "Bader charges", "method": {"name": "r²SCAN, with Bader's analysis of the density", "program": "our DFT code", "known_error": "In our tests on over 100 crystals, our DFT code's and VASP's mean charges of an element differed by 0.01 e in the median, and by about 0.3 e at most, in perchlorates, where our DFT code's match a calculation with all the electrons."}, "notes": ["Sites are numbered by element in the order of the structure's list, and are given only where an element's atoms differ by 0.05 e or more.", "A Bader charge is not an oxidation state: in a salt it's usually smaller, and in an alloy it also counts how the atoms share the space.", "Our own script averages the atoms' charges, and gives any maximum of the density on a bond between two like atoms of a non-metal or metalloid to those atoms.", "Electrons between the atoms, as in an electride, count as an atom's unless the density has a maximum there.", "The values leave out spin–orbit coupling."], "caution": "The crystal's structure or ground state is in some doubt; see the notes after the results.", "structure": {"cell": {"a": 8.209, "b": 12.103, "c": 4.875}, "sites": [["La", "2a", 0, 0, 0], ["La", "4g", 0.1499, 0.3005, 0], ["La", "4h", 0.1829, 0.578, 0.5], ["Ir", "2c", 0, 0.5, 0], ["Ag", "4h", 0.0733, 0.8362, 0.5]], "relaxed_in": "r²SCAN", "starting_structure": "a calculated one from the Alexandria database"}, "values": {"mean_charges_e": {"La": 1.11, "Ir": -2.32, "Ag": -1.61}, "charges_of_unlike_sites_e": {"La1": 0.92, "La2": 1.16, "La3": 1.16}, "mean_basin_volumes_Å3": {"La": 27.1, "Ir": 36.1, "Ag": 35.3}}, "ground_state": {"method": "r²SCAN", "program": "our DFT code", "energy_above_hull_meV_per_atom": 26, "magnetic_order": "none"}, "notes_on_the_results": {"notes": ["The remaining notes are on the crystal's structure and ground state.", "The crystal lies 26 meV per atom above another structure of this formula, one built by analogy with a form of La₅IrSb₂, in space group Pnma."]}, "run_times": {"this_property": ["Our DFT code, r²SCAN single point with Bader charges (16 atoms, 192 k-points): 27 s on 16 vCPUs (AMD EPYC)."]}}